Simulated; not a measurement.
{"formula": "MgCd4Se5", "space_group": "R3m", "property": "surface energy and band edges", "of": {"face": "(1 0 -1 1)", "terminations": ["half a plane of Cd, with Se at 0.19 Å, Cd at 0.75 Å, Se at 0.94 Å, Cd at 1.49 Å, Se at 1.67 Å and Mg at 2.23 Å beneath it as cut", "half a plane of Cd, with Se at 0.55 Å, Cd at 0.74 Å, Se at 1.30 Å and Mg at 1.48 Å beneath it as cut"]}, "method": {"name": "r²SCAN+rVV10 on a slab", "program": "dft"}, "notes": ["The cut leaves half of one plane on each side, and a face that ends in a whole plane can have very different values.", "The cut breaks 8.0 Cd–Se (2.64 Å) and 1.3 Mg–Se (2.59 Å) bonds per nm², for the two new faces together.", "The slab's two sides differ, so its energy and stress are their means, and any pair of numbers is in the order of the terminations.", "The slab is bare and stoichiometric. A learned potential (PET-OMat) chose its cut.", "The remaining notes are on the crystal's structure and ground state.", "The gap in r²SCAN+rVV10 is typically 20 to 30% too narrow, by our tests."], "caution": "Some of these results are doubtful; see the notes after them.", "values": {"mean_surface_energy_J_per_m2": null, "ionisation_energy_eV": null, "electron_affinity_eV": null}, "structure": {"cell": {"a": 4.292, "c": 52.504}, "sites": [["Mg", "3a", 0, 0, 0], ["Cd", "3a", 0, 0, 0.1998], ["Cd", "3a", 0, 0, 0.3982], ["Cd", "3a", 0, 0, 0.6005], ["Cd", "3a", 0, 0, 0.7991], ["Se", "3a", 0, 0, 0.1495], ["Se", "3a", 0, 0, 0.3478], ["Se", "3a", 0, 0, 0.5503], ["Se", "3a", 0, 0, 0.7488], ["Se", "3a", 0, 0, 0.9512]], "relaxed_in": "r²SCAN+rVV10", "starting_structure": "a calculated one from the Alexandria database", "slab": {"atoms": 100, "thickness_A": 18.5, "surface_cell": {"a": 8.58, "b": 17.68, "gamma": 97.0}}}, "ground_state": {"method": "r²SCAN+rVV10", "program": "dft", "energy_above_hull_meV_per_atom": 7, "magnetic_order": "none"}, "notes_on_the_results": {"notes": ["As cut, the slab has an electric field inside, from a polar cut or from charge that passes between its sides, and it wasn't relaxed. Another termination of this face needn't have one. Such a field tilts a slab's levels, and makes its energy depend on its thickness. So its figures are unreliable, and none is given as a value."], "on_the_method": {"known_error": "None applies, since it gives no value."}}, "run_times": {"this_property": ["The learned potential PET-OMat, first guess at the structure, which DFT may not use (10 atoms): 8 s on 4 vCPUs (AMD EPYC).", "The learned potential PET-OMat, screening and relaxations of candidate slabs, 4 runs (at most 128 atoms): from 62 s (1 face) to 5.9 min (14 faces) on 16 vCPUs (AMD EPYC), summing to 11 min.", "r²SCAN+rVV10 relaxation in a fixed cell, 4 runs (cell with vacuum): from 43 s (50 atoms, 3 k-points, 5 steps) to 2.2 min (80 atoms, 4 k-points, 4 steps) on 16 vCPUs (AMD EPYC), summing to 5.8 min.", "r²SCAN+rVV10 single point, 19 runs: from 20 s (50 atoms, 2 k-points, cell with vacuum) to 11 min (100 atoms, 28 k-points, cell with vacuum) on 16 vCPUs (AMD EPYC), summing to 46 min.", "r²SCAN+rVV10 single point, 4 runs (10 atoms): from 26 s (72 k-points) to 42 s (70 k-points) on 4 vCPUs (AMD EPYC), summing to 2.1 min.", "r²SCAN+rVV10 single point with band energies, 2 runs (80 atoms, cell with vacuum): 4.9 min (5 k-points, bands at 15 k-points) and 5.5 min (6 k-points, bands at 17 k-points) on 16 vCPUs (AMD EPYC).", "r²SCAN+rVV10 single point with band energies, 2 runs (10 atoms, bands at 1 k-point): 12 s (25 k-points) and 15 s (64 k-points) on 4 vCPUs (AMD EPYC).", "HSE06 single point (10 atoms, 64 k-points): 36 s on 16 vCPUs (AMD EPYC).", "HSE06 single point, 2 runs (50 atoms, cell with vacuum): 40 min (2 k-points) and 71 min (3 k-points) on 16 vCPUs (AMD EPYC).", "Together these used 49 vCPU-hours.", "These runs were for 6 cuts of its faces together."]}}